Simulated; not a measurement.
{"subject": "Diffusion of one Hf adatom at an A step (with a square microfacet) of Hf(0001)", "series": ["Adatoms at an A step (with a square microfacet) of Hf(0001), in which the adatom changes", "Hf adatoms at an A step (with a square microfacet) of metals' close-packed faces, in which the substrate's metal changes", "Metals' own adatoms at an A step (with a square microfacet) of metals' close-packed faces, in which the metal changes"], "substrate": "The cell has Hf₁₀₈ and one adatom, in 9.48 × 22.45 Å at 90°, and is 25.9 Å high. It was cut from the hcp crystal (a = 3.160 Å in PBEsol, and r²SCAN+rVV10's c/a of 1.577), with close-packed rows along x, and its lowest 54 atoms are held. The slab is the vicinal (1 0 -1 8) face, whose straight steps have no kinks and lie only four or five rows apart. The clean slab was relaxed in each semilocal method, also from one random shake, which found nothing lower by over 0.02 eV. No other reconstruction was tried, whatever the real face does.", "method": {"PBEsol": "Plane-wave PAW in the DFT code, with a cutoff of 420 eV (the middle of a smooth one), 4 × 2 k-points shifted off Γ, Gaussian smearing of 0.15 eV extrapolated to zero, and a dipole correction. Spin is collinear, with a free moment. Each site and saddle is converged to 0.03 eV/Å on DFT's own forces, and each saddle's DFT curvature along its path is negative or nearly zero, unless a doubt says otherwise. Forces had an SCF tolerance of 1e-6 eV an atom, which is looser than the default. Each energy had the default, and the program's search for lower electronic states. In a magnetic slab that search keeps the order of the slab's moments.", "r²SCAN+rVV10": "Converged in the same way at its own lattice constant (+0.8%), with a cutoff of 450 eV. PBEsol's points didn't give its barriers, so it had a search of its own, from those paths.", "RPBE": "Converged in the same way at its own lattice constant (+2.3%), with a cutoff of 420 eV. Its points began at PBEsol's, and it had no search of its own for other sites or paths.", "search": "The learned potential PET-MAD-S v1.6.0 and then PET-OMAD-S v1.0.0, corrected to this case's 54 PBEsol points, proposed the structures. From 21 unlike places it found 5 sites and traced 4 paths between sites, and 3 exchanges with one surface atom, of which DFT followed the lowest if it came within about 0.6 eV of the hops. Every energy here is DFT's, but which sites a saddle joins, and the stability of each point in other directions, rest on that corrected potential.", "left_out": "The energies have no zero-point or thermal part, and no spin–orbit coupling. The cell is neutral, and the surface has no defects but those named."}, "known_errors": ["Against 5 measured barriers along steps, r²SCAN+rVV10's median error is 35% (0.27 eV), and against 10 measured Ehrlich–Schwoebel barriers it is 0.15 eV (120% of their mean size), with 0.68 eV the worst. PBEsol's are 39% and 136%, and RPBE's 30% and 98%. Always guessing the median measured value would err by 18% and 0.05 eV (44%), so both miss our marks. It was noticed afterwards that one measured descent probably counts from a trap at the step's brink. Counted so, r²SCAN+rVV10's median error falls to 0.10 eV (85%), which still misses. Real steps have kinks, at which descent can be easier. On flat faces, mostly of metals, r²SCAN+rVV10's barriers have a median error of 26% against 87 measurements, which misses our mark of 20%.", "Against 26 measured adsorption energies of metal atoms, nearly all on metals, r²SCAN+rVV10's median error is 26% (0.53 eV; always guessing the measured median gives 15%), and it binds too strongly in 21. That misses our mark of 10%.", "A harder search from other starts, begun on another potential, was made for 7 random cases of this sort (1 slower one had not ended, and may do worse). It changed none of 27 barriers by over 0.03 eV, and 1 more had a value in only one of the searches. Rearranged structures are only met by chance, and it met one over 0.1 eV below the usual search's lowest in none of those cases.", "In 4 random cases at steps, one more layer with a finer k-mesh and more vacuum changed barriers by a mean of 0.02 eV (4% of their mean size) and at most 0.05 eV, and adsorption energies by a mean of 0.01 eV (1% or less of their mean size) and at most 0.01 eV. It changed one case's Ehrlich–Schwoebel barriers by more, from +0.09 to -0.06 eV by a hop, and from -0.07 to -0.16 by exchange. Wider terraces weren't tried. "], "meanings": "An adsorption energy is from the clean slab and the free atom, and is negative where the atom binds. The terrace's hop runs along the step, between the first and second rows behind the edge's own. A barrier for descending counts from the lowest site at the brink, or from the terrace's if the brink has none. An Ehrlich–Schwoebel barrier is the descent's saddle less that of the terrace's hop. In an exchange the adatom takes the place of an atom of the edge, and pushes it out to the step's foot. Exchange on the terrace and along the foot isn't covered, though on some (100) faces it is the terrace's easier move.", "doubts": ["Some of these results are doubtful; see the notes after them."], "energies_eV": {"barrier for hopping on the terrace": {"PBEsol": 0.033, "r²SCAN+rVV10": 0.059, "RPBE": 0.01}, "barrier for hopping along the step's foot": {"PBEsol": 0.689, "r²SCAN+rVV10": 0.697, "RPBE": 0.695}, "barrier for descending by a hop": {"PBEsol": 1.784, "r²SCAN+rVV10": 1.799, "RPBE": 1.631}, "Ehrlich–Schwoebel barrier, by a hop": {"PBEsol": 1.685, "r²SCAN+rVV10": 1.614, "RPBE": 1.533}, "barrier for descending by exchange": {"PBEsol": 0.592, "r²SCAN+rVV10": 0.727, "RPBE": 0.724}, "Ehrlich–Schwoebel barrier, by exchange": {"r²SCAN+rVV10": 0.542, "RPBE": 0.626}, "energy at the step's foot, from the terrace": {"RPBE": -0.994}, "adsorption energy at the step's foot": {"PBEsol": -6.525, "r²SCAN+rVV10": -6.103, "RPBE": -5.381}}, "agreement_between_methods": ["The barrier for hopping along the step's foot spans 0.008 eV among these 3 methods, or 1% of their mean size.", "Of descent by a hop and descent by exchange, descent by exchange is lower in PBEsol, r²SCAN+rVV10 and RPBE.", "They agree on the sign of each energy that more than one of them gives."], "rates_per_second": {"about": "At 25, 100, 250 and 400 °C, for crossing one copy of that saddle from the site that its barrier counts from, by transition-state theory with no tunnelling or recrossing. Every method takes PBEsol's prefactors, which treat the adatom alone, on a held slab, as a quantum harmonic oscillator. The prefactors haven't been checked against measurements, and an error of 0.1 eV in a barrier changes a rate 49-fold at 25 °C and 5.6-fold at 400 °C.", "hopping on the terrace": {"prefactor": "1.0e12, 1.0e12, 1.0e12, 1.0e12 (from vibrations of 0.9, 1.6 and 3.7 THz at the site, and 1.4 and 3.7 THz across the saddle)", "note": "The barrier is under 3 kT from 25 °C in PBEsol, r²SCAN+rVV10 and RPBE. The motion is then no longer by separate hops, and the rate is only a scale.", "PBEsol": "2.8e11, 3.6e11, 4.8e11, 5.7e11", "r²SCAN+rVV10": "1.0e11, 1.6e11, 2.7e11, 3.6e11", "RPBE": "6.8e11, 7.4e11, 8.1e11, 8.5e11", "fastest_over_slowest": "6.7, 4.6, 3, 2.3"}, "hopping along the step's foot": {"prefactor": "2.4e12, 2.4e12, 2.4e12, 2.4e12 (from vibrations of 2.1, 2.4 and 3.5 THz at the site, and 2.1 and 3.5 THz across the saddle)", "PBEsol": "5.5e0, 1.2e3, 5.6e5, 1.7e7", "r²SCAN+rVV10": "4.0e0, 9.4e2, 4.7e5, 1.5e7", "RPBE": "4.4e0, 1.0e3, 4.9e5, 1.5e7", "fastest_over_slowest": "1.4, 1.3, 1.2, 1.1"}, "descending by a hop": {"prefactor": "1.3e12, 1.3e12, 1.3e12, 1.3e12 (from vibrations of 1.0, 1.7 and 3.8 THz at the site, and 1.6 and 3.1 THz across the saddle)", "PBEsol": "9.2e-19, 1.1e-12, 8.5e-6, 5.8e-2", "r²SCAN+rVV10": "5.1e-19, 6.6e-13, 6.1e-6, 4.4e-2", "RPBE": "3.5e-16, 1.2e-10, 2.5e-4, 8.0e-1", "fastest_over_slowest": "6.9e2, 1.9e2, 42, 18"}, "descending by exchange": {"prefactor": "1.0e12, 1.0e12, 1.0e12, 1.0e12 (assumed to be that for hopping on the terrace, so these rates may be tenfold off or more)", "PBEsol": "9.9e1, 1.0e4, 2.0e6, 3.7e7", "r²SCAN+rVV10": "5.2e-1, 1.5e2, 1.0e5, 3.6e6", "RPBE": "5.8e-1, 1.7e2, 1.1e5, 3.8e6", "fastest_over_slowest": "1.9e2, 67, 20, 10"}}, "sites_and_saddles_in_PBEsol": {"terrace site": {"nearest_neighbours_A": "1 Hf at 2.70, 1 Hf at 2.83", "distance_beyond_the_edge's_row_A": -4.15, "height_over_the_edge's_row_A": 2.16, "most_displaced_atom_of_the_slab": "Hf, by 0.22 Å", "adatom's_Hirshfeld_moment_muB": 0.0, "change_in_the_work_function_eV": -0.24, "atoms_around_the_adatom_A": "Hf 0.00 0.00 0.00; Hf -0.75 -0.67 -2.50; Hf 0.86 2.02 -1.79; Hf 2.30 -0.68 -2.20; Hf -2.19 1.92 -1.64; Hf 0.82 -3.36 -2.77"}, "saddle on the terrace": {"energy_over_the_terrace_site_eV": 0.033, "nearest_neighbours_A": "1 Hf at 2.69, 1 Hf at 2.97, 1 Hf at 2.98", "distance_beyond_the_edge's_row_A": -3.99, "height_over_the_edge's_row_A": 2.19, "most_displaced_atom_of_the_slab": "Hf, by 0.23 Å", "adatom's_Hirshfeld_moment_muB": 0.0, "change_in_the_work_function_eV": -0.25, "adatom's_rough_share_of_the_motion_along_the_path": 0.87, "atoms_around_the_adatom_A": "Hf 0.00 0.00 0.00; Hf -0.01 -0.80 -2.57; Hf 1.52 1.82 -1.79; Hf -1.53 1.82 -1.79; Hf 3.09 -0.88 -2.24; Hf -3.11 -0.88 -2.24"}, "site at the brink": {"energy_over_the_terrace_site_eV": -0.066, "nearest_neighbours_A": "1 Hf at 2.70, 1 Hf at 2.78, 1 Hf at 3.16", "distance_beyond_the_edge's_row_A": -1.58, "height_over_the_edge's_row_A": 2.13, "most_displaced_atom_of_the_slab": "Hf, by 0.28 Å", "adatom's_Hirshfeld_moment_muB": 0.0, "change_in_the_work_function_eV": -0.21, "atoms_around_the_adatom_A": "Hf 0.00 0.00 0.00; Hf 0.80 -0.50 -2.53; Hf -0.75 2.01 -1.77; Hf -2.27 -0.52 -2.14; Hf 2.23 1.89 -1.61; Hf -0.77 -3.18 -2.76"}, "saddle of the descent by a hop": {"energy_over_the_terrace_site_eV": 1.718, "nearest_neighbours_A": "2 Hf at 2.75", "distance_beyond_the_edge's_row_A": 1.18, "height_over_the_edge's_row_A": 1.79, "most_displaced_atom_of_the_slab": "Hf, by 0.11 Å", "adatom's_Hirshfeld_moment_muB": 0.72, "cell's_moment_muB": 1.33, "change_in_the_work_function_eV": -0.13, "adatom's_rough_share_of_the_motion_along_the_path": 0.88, "atoms_around_the_adatom_A": "Hf 0.00 0.00 0.00; Hf -1.59 -0.74 -2.11; Hf 1.61 -0.74 -2.11; Hf 0.01 -3.22 -2.46; Hf -1.56 1.72 -3.84; Hf 1.57 1.72 -3.84"}, "saddle of the descent by exchange": {"energy_over_the_terrace_site_eV": 0.526, "nearest_neighbours_A": "1 Hf at 2.71, 1 Hf at 2.87, 1 Hf at 2.88, 1 Hf at 3.25", "distance_beyond_the_edge's_row_A": -0.77, "height_over_the_edge's_row_A": 1.45, "most_displaced_atom_of_the_slab": "Hf, by 1.35 Å, with its neighbours 1 Hf at 2.62, 1 Hf at 2.71, 1 Hf at 3.00, 1 Hf at 3.05 Å", "adatom's_Hirshfeld_moment_muB": 0.0, "change_in_the_work_function_eV": -0.17, "adatom's_rough_share_of_the_motion_along_the_path": 0.46}, "site at the step's foot": {"nearest_neighbours_A": "2 Hf at 2.88, 1 Hf at 2.96, 2 Hf at 3.08", "distance_beyond_the_edge's_row_A": 2.82, "height_over_the_edge's_row_A": -0.1, "most_displaced_atom_of_the_slab": "Hf, by 0.17 Å", "adatom's_Hirshfeld_moment_muB": 0.0, "change_in_the_work_function_eV": -0.08, "atoms_around_the_adatom_A": "Hf 0.00 0.00 0.00; Hf -1.58 -0.31 -2.39; Hf 1.58 -0.31 -2.39; Hf 0.00 2.30 -1.87; Hf 1.55 -2.61 -0.52; Hf -1.55 -2.61 -0.52"}, "saddle along the step's foot": {"energy_over_the_terrace_site_eV": -0.455, "nearest_neighbours_A": "1 Hf at 2.70, 2 Hf at 3.05, 1 Hf at 3.07", "distance_beyond_the_edge's_row_A": 3.24, "height_over_the_edge's_row_A": -0.21, "most_displaced_atom_of_the_slab": "Hf, by 0.21 Å", "adatom's_Hirshfeld_moment_muB": 0.0, "change_in_the_work_function_eV": -0.08, "adatom's_rough_share_of_the_motion_along_the_path": 0.88, "atoms_around_the_adatom_A": "Hf 0.00 0.00 0.00; Hf 0.00 -0.82 -2.57; Hf 1.52 1.91 -1.83; Hf -1.52 1.91 -1.83; Hf 0.00 -3.01 -0.61; Hf 3.05 -0.75 -2.25; Hf -3.05 -0.75 -2.25"}}, "clean_surface": {"work_function_eV": {"PBEsol": 4.02, "r²SCAN+rVV10": 4.0, "RPBE": 3.8}, "largest_Hirshfeld_moment_of_an_atom_muB": {"PBEsol": 0.0, "r²SCAN+rVV10": 0.83, "RPBE": 0.3}}, "free_atom": {"moment_muB": {"PBEsol": 2.0, "r²SCAN+rVV10": 2.0, "RPBE": 2.0}}, "notes_on_the_results": {"doubts": ["The search in PBEsol ended with a site or path that DFT hadn't converged and that might change a barrier.", "For the clean slab, the program warned in r²SCAN+rVV10 that a lower magnetic order may exist.", "The clean slab is magnetic in r²SCAN+rVV10 (up to 0.83 μB on an atom) and RPBE (up to 0.30 μB on an atom), but not in PBEsol. That magnetism may be an error of the functional, which its values then carry."]}, "run_times": ["r²SCAN+rVV10 relaxation of a bulk metal in the DFT code (2 atoms): 16 s on 8 vCPUs (AMD EPYC).", "r²SCAN+rVV10 relaxation of a clean slab (108 atoms): 585 s on one H100.", "PBEsol relaxation of a bulk metal in the DFT code (2 atoms): 10 s on 8 vCPUs (AMD EPYC).", "PBEsol relaxation of a clean slab, 2 runs (108 atoms): 28 to 57 s each on one H100.", "search for sites and paths on the learned potential PET-MAD-S v1.6.0 (109 atoms): 342 s on 8 vCPUs (AMD EPYC).", "PBEsol single points that steer the search in the DFT code, 11 runs (109 atoms): 20 to 57 s each on one H100.", "search for sites and paths on the learned potential PET-OMAD-S v1.0.0, corrected to the DFT points so far, 9 runs (109 atoms): 235 to 655 s each on 8 vCPUs (AMD EPYC, Intel Xeon).", "PBEsol points that settle a minimum, and its search for lower states, in the DFT code, 4 runs (109 atoms): 80 to 101 s each on one H100.", "PBEsol points that settle a saddle, and its search for lower states, in the DFT code, 7 runs (109 atoms): 95 to 204 s each on one H100.", "PBEsol single point of a clean slab, with the search for lower states, in the DFT code (108 atoms): 55 s on one H100.", "PBEsol states of a free atom in the DFT code (1 atoms): 22 s on 8 vCPUs (AMD EPYC).", "PBEsol single points for the adatom's vibrations in the DFT code, 6 runs (109 atoms): 44 to 93 s each on one H100.", "r²SCAN+rVV10 single point of a clean slab, with the search for lower states, in the DFT code (108 atoms): 135 s on one H100.", "r²SCAN+rVV10 states of a free atom in the DFT code (1 atoms): 61 s on 8 vCPUs (AMD EPYC).", "r²SCAN+rVV10 points that settle a minimum, and its search for lower states, in the DFT code, 4 runs (109 atoms): 259 to 338 s each on one H100.", "r²SCAN+rVV10 points that settle a saddle, and its search for lower states, in the DFT code, 7 runs (109 atoms): 217 to 1,116 s each on one H100.", "r²SCAN+rVV10 single points that steer the search in the DFT code, 4 runs (109 atoms): 91 to 238 s each on one H100.", "RPBE relaxation of a bulk metal in the DFT code (2 atoms): 22 s on 8 vCPUs (AMD EPYC).", "RPBE relaxation of a clean slab, 2 runs (108 atoms): 113 to 248 s each on one H100.", "RPBE single point of a clean slab, with the search for lower states, in the DFT code (108 atoms): 318 s on one H100.", "RPBE states of a free atom in the DFT code (1 atoms): 27 s on 8 vCPUs (AMD EPYC).", "RPBE points that settle a minimum, and its search for lower states, in the DFT code, 3 runs (109 atoms): 194 to 414 s each on one H100.", "RPBE points that settle a saddle, and its search for lower states, in the DFT code, 4 runs (109 atoms): 185 to 661 s each on one H100."]}